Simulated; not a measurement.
{"formula": "RbLiThCl6", "space_group": "P-31c", "property": "electric field gradients and quadrupole couplings", "method": {"name": "r²SCAN+rVV10", "program": "dft", "known_error": "In our tests on 74 crystals, 83 quadrupole couplings of various elements lay typically 10% from the measured ones, and within 25% four times in five, though small ones can be far off."}, "notes": ["The gradients are for atoms at rest. Vzz is the tensor's principal value of largest size. A coupling is the size of eQVzz/h, for the isotope's tabulated quadrupole moment Q (Stone, IAEA, INDC(NDS)-0833, 2021).", "Spin–orbit coupling is left out, which can move the gradients at and beside Th. In our tests it moved some heavy elements' by next to nothing, and Bi's in Bi₂Se₃ by over half.", "We haven't compared a gradient at Th with measurement, so the known error doesn't cover it.", "The remaining notes are on the crystal's structure and ground state.", "The gap of a halide in r²SCAN+rVV10 is typically 25 to 35% too narrow, by our tests.", "With spin–orbit coupling a gap in r²SCAN+rVV10 is usually too narrow, so it needn't be nearer the real one than the gap without."], "caution": "Some of these results are doubtful; see the notes after them.", "structure": {"cell": {"a": 6.815, "c": 14.181}, "sites": [["Rb", "2b", 0, 0, 0], ["Li", "2c", "1/3", "2/3", 0.25], ["Th", "2d", "2/3", "1/3", 0.25], ["Cl", "12i", 0.012, 0.3758, 0.1431]], "relaxed_in": "r²SCAN+rVV10", "starting_structure": "a calculated one from the Alexandria database"}, "values": {"sites": {"Rb": {"Vzz_1e21_V_per_m2": -1.46, "asymmetry": 0.0, "isotope": "87Rb", "quadrupole_coupling_size_MHz": 4.72, "highest_NQR_line_MHz": 2.36}, "Li": {"Vzz_1e21_V_per_m2": -0.019, "asymmetry": 0.0, "isotope": "7Li", "quadrupole_coupling_size_MHz": 0.019, "highest_NQR_line_MHz": 0.009}, "Th": {"Vzz_1e21_V_per_m2": 3.63, "asymmetry": 0.0, "isotope": "229Th", "quadrupole_coupling_size_MHz": 273, "highest_NQR_line_MHz": 82.0}, "Cl": {"Vzz_1e21_V_per_m2": -2.22, "asymmetry": 0.98, "isotope": "35Cl", "quadrupole_coupling_size_MHz": 4.38, "highest_NQR_line_MHz": 2.51}}}, "ground_state": {"method": "r²SCAN+rVV10", "program": "dft", "energy_above_hull_meV_per_atom": 57, "magnetic_order": "none"}, "notes_on_the_results": {"notes": ["By Löwdin's projections, Cl's p orbital along the axis of Vzz holds 1.87 electrons, and the two across it 1.82 each on average. These counts move charge from anions to cations, so they compare only between sites with like neighbours, and to about 0.03 electron. In our tests an imbalance of under 0.2 electron followed the gradient poorly.", "Where the asymmetry is near 1, Vzz's sign and axis say little."]}, "run_times": {"this_property": ["r²SCAN+rVV10 single point with electric field gradients (18 atoms, 75 k-points): 12 s on 16 vCPUs (Intel Xeon).", "r²SCAN+rVV10 single point (18 atoms, 75 k-points): 12 s on 16 vCPUs (Intel Xeon).", "Together these used 6.4 vCPU-minutes."]}}